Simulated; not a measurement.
{"formula": "ScAlTeO6", "space_group": "P-31c", "property": "point defect", "of": {"defect": "Te on Al's site"}, "method": {"name": "r²SCAN supercell at one k-point, searched from several starting structures in PBEsol, corrected for its size, and set against HSE06's band edges", "program": "VASP 6.6.1, with our DFT code for the band edges and the permittivity, and pydefect 0.10.1 for the correction"}, "notes": ["Charges from +3 to +1 were calculated, in a supercell of 72 atoms whose images lie 9.9 Å apart. There, at one mean-value k-point, away from Γ, VASP relaxed ten defect structures with PBEsol, and then, with r²SCAN, the best at each charge that the defect held. A relaxation stops, often at its first step in the second functional, once it is predicted to gain under 4 meV more in the first or 8 meV in the second, and that gain is counted. One that runs out of steps may have up to 50 meV left. The size correction (after Kumagai and Oba) uses a static permittivity of 13.3 to 13.4 by axis.", "The remaining notes are on the crystal's structure and ground state.", "The gap in r²SCAN is typically 20 to 30% too narrow, by our tests."], "caution": "Some of these results are doubtful; see the notes after them.", "values": {"host_band_gap_eV": 5.29, "stable_charges": [3, 1], "further_charges_may_be_stable": true, "transition_levels": [{"charges": "+3/+1", "above_valence_band_eV": 2.78, "below_conduction_band_eV": 2.51}], "formation_energy_with_fermi_level_at_valence_band_top_eV": {"+3": -5.39, "+2": -2.44, "+1": 0.17}, "formation_energy_with_fermi_level_in_mid_gap_eV": 2.55, "growth_for_these_energies": {"favours_the_defect": "most", "chemical_potentials_from_elements_at_0_K_eV": {"Te": -0.97, "Al": -6.92}, "in_equilibrium_with": ["the phases into which the crystal would decompose, in its place", "solid Al₂TeO₆ (structure by analogy)", "solid TeO₂ from the Materials Project"]}, "opposite_growth": {"chemical_potentials_from_elements_at_0_K_eV": {"Te": -1.47, "Al": -6.68}, "in_equilibrium_with": ["the phases into which the crystal would decompose, in its place", "O₂ gas at 1000 K and 1 bar", "solid Al₂TeO₆ (structure by analogy)", "solid Sc₂TeO₆ from the Materials Project", "solid Sc₆TeO₁₂ (structure by analogy)"], "adds_to_formation_energy_eV": 0.74}, "capture_of_a_carrier": {"charge_before": 2, "captures": "electron", "zero_phonon_line_eV": 2.68, "relaxation_energy_eV": 1.09, "mean_phonon_energy_meV": 74, "huang_rhys_factor": 14.6, "classical_barrier_to_nonradiative_capture_eV": 0.59, "emission_peak_if_radiative_eV": 1.6, "emission_width_at_300_K_eV": 0.71}}, "structure": {"cell": {"a": 4.957, "c": 9.149}, "sites": [["Sc", "2b", 0, 0, 0], ["Al", "2c", "1/3", "2/3", 0.25], ["Te", "2d", "2/3", "1/3", 0.25], ["O", "12i", 0.0026, 0.355, 0.1361]], "relaxed_in": "r²SCAN", "starting_structure": "a calculated one from the Alexandria database"}, "ground_state": {"method": "r²SCAN", "program": "our DFT code", "energy_above_hull_meV_per_atom": 24, "magnetic_order": "none"}, "notes_on_the_results": {"notes": ["Aligned by the mean electrostatic potential, HSE06's valence-band top lies 0.84 eV below r²SCAN's, and its conduction-band bottom 0.46 eV above r²SCAN's, whose gap is 3.99 eV with the supercell's settings. These values leave out spin–orbit coupling, which hardly changes the ground state's gap. Unless it is said below, a deep level stays put while those edges move, so its depth changes by that edge's shift.", "The level (+3/+1) takes more than one electron at once (negative U), and there the charge +2 lies 0.17 eV higher. It isn't known whether the defect can turn negative.", "At a charge of +3, it has 6 O at 1.91 Å, where Al had 6 O at 1.90 Å. At a charge of +1, it has 6 O at 2.12 Å, where Al had 6 O at 1.90 Å.", "These energies put the crystal 24 meV per atom above its competing phases of other formulas, which is within the functional's error, so it is taken as level with them, which narrows the chemical potentials' range or fixes them.", "At a charge of +2 the defect can capture an electron from the conduction-band bottom, which frees 2.68 eV. The atoms then move, by 1.2 amu^½ Å in mass-weighted distance, and give 1.09 eV to phonons, so the emission peaks at 1.60 eV. Of that relaxation, 0.38 eV is the correction for the cell's size, mostly for the ions' polarisation beyond it. The motion and its forces are only those within the cell. By the forces that set off that motion, the phonons' mean energy is 74 meV, and so the Huang–Rhys factor is 15. That makes the band 0.67 eV wide at half its height in the cold, and 0.71 eV at 300 K. The two states' parabolas cross 0.59 eV up, which is the classical barrier to capture without light. Any error in HSE06's gap passes into these energies. This capture is at the level (+2/+1), 2.61 eV above the valence-band top and 2.68 eV below the conduction-band bottom. That isn't among the levels above, since the state at a charge of +2 misses being stable by 0.17 eV where it comes nearest. In that state, with one unpaired electron and 91% of the atoms' spin on one Te and six O, it has 6 O at 2.03 Å, where Al had 6 O at 1.90 Å. Stiff modes rule the phonons' mean energy, so the Huang–Rhys factor is a lower bound. The electron is taken from its band's edge, though by this method it first traps itself in this crystal, by 0.85 eV, which would lower the zero-phonon line by as much. In our tests in GaN, this method's emission peaks were 0.15 to 0.9 eV too low.", "These further numbers aren't settled. With a calculated band mass of 1.1 free-electron masses, a hydrogen-like model would bind the electron at a charge of 0 by roughly 0.085 eV.", "No charge more negative than +1 was calculated. The defect may rearrange again to take more carriers, so which of those are stable isn't known.", "These numbers aren't settled, and are only for information. With the Fermi level at the valence-band top, the formation energy came out at 5.38 eV or less at a charge of 0. A bound isn't a run's energy, but that of the next charge with a weakly bound carrier added.", "O₂ is taken as no richer than at 1000 K and 1 bar, and all else is at 0 K. With the Fermi level less than 1.80 eV above the valence-band top its energy is below zero, so it would form until it had pushed the Fermi level back.", "The size correction reaches 2.0 eV, so the energy at a charge of +3 is less sure. Only the nearest neighbours are listed, so longer bonds may be left out. HSE06 often makes so wide a gap too narrow, by a few tenths of an eV or, in the widest, by over 2 eV, so levels may lie further from one edge or both than is given, and one just inside the true gap may be missed. The edges' error also passes into the formation energies of charged states, and of those with a shallow or localised carrier."], "on_the_method": {"known_error": "This sort of defect wasn't checked systematically, but donors' levels deeper than 0.1 eV were 0.4 eV from measured ones on average, and anion vacancies' 0.6 eV; formation energies were 0.5 eV off for Schottky and Frenkel pairs, nearly all in halides, and a like calculation of neutral oxygen vacancies was 0.8 eV off."}}, "run_times": {"this_property": ["Our DFT code, r²SCAN single point (18 atoms, 75 k-points): 7 s on 4 vCPUs (AMD EPYC).", "Our DFT code, HSE06 single point with band energies (18 atoms, 32 k-points, bands at 3 k-points): 35 s on 16 vCPUs (AMD EPYC).", "Our DFT code, r²SCAN single point with band energies (18 atoms, 144 k-points, bands at 4 k-points): 12 s on 4 vCPUs (AMD EPYC).", "Our DFT code, r²SCAN DFPT Γ-point phonons, permittivity and Born charges with their ground state (18 atoms, 75 k-points, further k-points of its own for the field's response): 35 s on 16 vCPUs (AMD EPYC).", "pydefect, finite-size charge corrections, 15 runs: 2 to 3 s each on 4 vCPUs (AMD EPYC), summing to 34 s.", "Its runs, timed or not, include those on the perfect crystal, and any on an element, but not those behind its hull of competing phases."]}}